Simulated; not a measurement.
{"formula": "Hf3TaFe8", "space_group": "R3m", "property": "magnetocrystalline anisotropy and orbital moments", "method": {"name": "r²SCAN with spin–orbit coupling, in the projected form, by second variation, summed by tetrahedra, without the spins' canting", "program": "dft", "known_error": "On 20 ferromagnetic metals in our tests, given their measured structures and orders, it had the measured easy direction for 16 and the anisotropy constant within a factor of two for 10, but another order can reverse its sign. r²SCAN has no unique form for spins that can tilt. On 60 random magnets with small cells, in the DFT code but with smearing, older PAW data and coarser k-meshes, the spin–orbit part in its multicollinear form, which we trust less, differed from the projected form's by a median of 21%, and had the other sign for 6."}, "notes": ["The anisotropy is for 0 K, and includes the dipolar energy. We haven't tested the orbital moments against measurements.", "An element's sites are numbered as they come in the structure.", "The remaining notes are on the crystal's structure and ground state.", "r²SCAN puts the magnetic metals Cr, Fe and Co too low in energy beside many of their compounds, so one that has been made can seem unstable, most of all where that element is among its competing phases.", "The magnetic orders were compared without spin–orbit coupling, which is strong on Ta, and can change which is lowest.", "r²SCAN can give a metal moments that are too large, or that the real one lacks, and can choose the wrong order."], "caution": "Some of these results are doubtful; see the notes after them.", "structure": {"cell": {"a": 4.939, "c": 24.2}, "sites": [["Hf", "3a", 0, 0, 0], ["Hf", "3a", 0, 0, 0.1256], ["Hf", "3a", 0, 0, 0.5016], ["Ta", "3a", 0, 0, 0.6259], ["Fe", "3a", 0, 0, 0.3131], ["Fe", "3a", 0, 0, 0.8133], ["Fe", "9b", 0.1669, 0.8331, 0.3958], ["Fe", "9b", 0.1666, 0.8334, 0.8973]], "relaxed_in": "r²SCAN", "starting_structure": "a calculated one from the Alexandria database"}, "values": {"anisotropy_constant_MJ_per_m3": -0.059, "anisotropy_energy_meV_per_magnetic_atom": -0.0078, "easy_plane_at_right_angles_to": "c", "direction_is_clear_of_the_k_point_error": true, "field_that_turns_it_out_of_the_plane_T": 0.15, "spin_magnetisation_T": 1.02, "orbital_moments_μB": {"spins along c": {"Hf1": -0.045, "Hf2": -0.039, "Hf3": -0.034, "Ta": -0.024, "Fe1": 0.077, "Fe2": 0.069, "Fe3": 0.045, "Fe4": 0.048}, "spins along a": {"Hf1": -0.04, "Hf2": -0.037, "Hf3": -0.039, "Ta": -0.023, "Fe1": 0.044, "Fe2": 0.043, "Fe3": 0.056, "Fe4": 0.058}}}, "ground_state": {"method": "r²SCAN", "program": "dft", "energy_above_hull_meV_per_atom": 5, "magnetic_order": "ferrimagnetic"}, "notes_on_the_results": {"notes": ["Spin–orbit coupling is added to the collinear state by second variation. In r²SCAN the spin moments within atomic spheres are Hf1 −0.47, Hf2 −0.55, Hf3 −0.51, Ta −0.71, Fe1 2.43, Fe2 2.43, Fe3 2.44, Fe4 2.43 μB. The magnetic atoms are taken to be those of Fe1, Fe2, Fe3 and Fe4.", "The spins lie in the plane at right angles to c. Along c they cost 0.0078 meV per magnetic atom more, so K = −0.059 MJ/m³, to within about 0.029 from the k-points and how they are summed.", "In meV per magnetic atom, the energy along a less that along c is made of −0.0127 from spin–orbit coupling in second variation with smearing, +0.0049 from removing the smearing and +0.0000 from the dipolar fields between the atoms (without a sample's shape). Half the change in each element's spin–orbit energy is Hf −0.0612, Ta +0.0437, Fe +0.0049. That splits what two elements cause together equally between them, and would add up to the first part if second order were exact.", "Orbital moments are means over a site's atoms, projected on orthogonalised (Löwdin) atomic orbitals, in second variation, and positive where parallel to the atom's spin.", "As a magnet it has no easy axis, and so no magnetic hardness.", "The elements' parts nearly cancel, so second variation may be far off a self-consistent result.", "The dipolar part is summed over the spin density of the run without spin–orbit coupling. It leaves out each atom's field on itself, taking an atom to be all the points that lie nearest to it.", "In its projected form, r²SCAN sees the spin density only along the direction that is being tested, so a tilt of the spins away from that direction has no exchange field. Symmetry lets the spins cant when they lie along some of these directions. The projected form leaves out the energy of that canting, which can exceed the whole anisotropy, and reverse its sign.", "The finest k-mesh has 6,912 points. The directions' energies are summed on it by tetrahedra, which have no smearing but converge more slowly with the k-mesh. The density, the spin and orbital moments and the elements' shares have a Gaussian smearing of 0.1 eV. The PAW data and the cutoff, of 561 eV, are the defaults of the DFT code.", "The remaining notes are on the crystal's structure and ground state.", "Learned potentials relaxed some other structures of this formula and put them higher, and DFT didn't calculate them, so one may still be lower."]}, "run_times": {"this_property": ["r²SCAN single point (12 atoms, 256 k-points, spin-polarised): 44 s on 8 vCPUs (Intel Xeon).", "NumPy and SciPy, dipolar sum over the spin density: 6 s on 8 vCPUs (Intel Xeon).", "r²SCAN single point with force-theorem magnetic anisotropy, continued from the converged state, 2 runs (12 atoms, 256 k-points, spin-polarised): 5.3 min (2,048-point k-mesh for the non-self-consistent bands) and 12 min (6,912-point k-mesh for the non-self-consistent bands) on 8 vCPUs (Intel Xeon).", "Together these used 2.4 vCPU-hours."]}}